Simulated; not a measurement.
{"material": "amorphous Hf₀.₈Al₀.₂O₁.₉ on SiGe₃", "family": "amorphous insulators on silicon, germanium and other cubic channels", "design": {"channel": "SiGe3", "host": "Hf", "guest": "Al", "share": 0.2, "nitrogen": 0}, "what": "one cell of amorphous Hf₀.₈Al₀.₂O₁.₉", "formula": "Al8Hf32O76", "method": "Quenched from the melt with the learned potential PET-MAD, which also gave the vibrations, and relaxed with its cell in r²SCAN (our DFT code). The gap with vibrations is from one snapshot, so its difference from the gap at rest is noisy. A gap is at Γ. It passes over one filled level for every 20 anions, and up to as many empty ones that are spread over fewer than ten atoms. The optical permittivity is from r²SCAN in VASP.", "check_against_measurements": {"summary": "This method failed its check, against internal photoemission from one group on 12 channels and photoemission from seven groups on silicon. Between channels, a change in the insulator's conduction edge over the channel's valence edge was 0.68 eV off (root mean square), where 0.5 was allowed and predicting no change gives 0.70. A change of insulator was 0.69 eV off for electrons, against 0.64, and 0.87 for holes, against 0.92. Without silica, both were about twice as far off as predicting no change. Against internal photoemission, the conduction edges of insulators other than silica lay 0.5 eV too low on silicon, on average, and 0.5 eV too high on germanium. Barriers for holes were 0.7 eV too high on average, and Al₂O₃'s and HfO₂'s on silicon 0.9 to 2.3 eV too high. Nine of the alloy channels weren't compared, SiGe among them. The channel's gap, which the barrier for electrons subtracts, is unchecked, as are the density, the permittivity and the bonds.", "properties": {}}, "caveats": ["By our own rule, a cell is partly crystallised if its cations' strongest Bragg peak is over half a perfect crystal's. Glassy ones have 0.15 to 0.4 of it, and some lie between.", "The hybrid's gaps of these glasses can miss those of real films by about 2 eV either way. Silica's is 9.9 eV against a measured 8.9 (Afanas'ev and Stesmans, 2000)."], "quench_ps": 13.8, "partly_crystallised": false, "density_g_cm3": 7.94, "optical_permittivity_zz": 3.74, "gap_ev": {"r2scan": 4.674, "hse06": 5.77, "dielectric_dependent_pbe0": 6.694, "dielectric_dependent_pbe0_with_vibrations": 6.729}, "cations": {"Al": {"anions_around": 4.5, "median_bond_angstrom": 1.79}, "Hf": {"anions_around": 6.344, "median_bond_angstrom": 2.113}}, "largest_force_left_ev_angstrom": 0.043, "structure_from_learned_potential": {"lattice_angstrom": [[11.472, 0.0, 0.0], [0.0, 11.472, 0.0], [0.0, 0.0, 11.472]], "sites_fractional": [["O", 0.1524, 0.9113, 0.6836], ["Hf", 0.1112, 0.095, 0.6724], ["O", 0.2647, 0.0584, 0.57], ["Hf", 0.9677, 0.1857, 0.0959], ["Hf", 0.9309, 0.8458, 0.0821], ["O", 0.7151, 0.4523, 0.353], ["O", 0.8218, 0.673, 0.4331], ["Hf", 0.8098, 0.3917, 0.9242], ["Al", 0.4338, 0.386, 0.552], ["O", 0.7011, 0.074, 0.8664], ["O", 0.3121, 0.2937, 0.9945], ["O", 0.2803, 0.4137, 0.7979], ["O", 0.4842, 0.4466, 0.9424], ["O", 0.3033, 0.6379, 0.8934], ["Hf", 0.3499, 0.2351, 0.8132], ["O", 0.507, 0.8916, 0.0012], ["O", 0.9656, 0.693, 0.0056], ["Hf", 0.6789, 0.0753, 0.2516], ["O", 0.1386, 0.5411, 0.0162], ["O", 0.0862, 0.6981, 0.7918], ["O", 0.0635, 0.6642, 0.4664], ["Hf", 0.7107, 0.4474, 0.6379], ["O", 0.9464, 0.2235, 0.2617], ["Hf", 0.2509, 0.5331, 0.6683], ["O", 0.3454, 0.0602, 0.0923], ["O", 0.7999, 0.3227, 0.7361], ["Hf", 0.9885, 0.3399, 0.6089], ["Al", 0.713, 0.149, 0.0039], ["O", 0.8578, 0.4561, 0.5406], ["Hf", 0.5616, 0.3691, 0.3322], ["O", 0.8062, 0.1031, 0.1242], ["Al", 0.5441, 0.3761, 0.0689], ["Hf", 0.4162, 0.1219, 0.4896], ["O", 0.013, 0.991, 0.0293], ["O", 0.4706, 0.2932, 0.1811], ["Hf", 0.9731, 0.5276, 0.093], ["O", 0.8758, 0.2245, 0.5146], ["O", 0.5942, 0.3716, 0.5437], ["O", 0.0724, 0.4913, 0.6704], ["O", 0.456, 0.7665, 0.5349], ["Hf", 0.9479, 0.559, 0.3997], ["O", 0.5057, 0.6674, 0.7811], ["Hf", 0.4184, 0.7793, 0.8941], ["O", 0.0279, 0.6189, 0.2451], ["Hf", 0.8653, 0.0379, 0.5248], ["O", 0.4641, 0.5039, 0.3884], ["Hf", 0.7898, 0.8157, 0.3382], ["Hf", 0.2986, 0.4718, 0.9722], ["O", 0.8878, 0.4652, 0.2493], ["O", 0.2215, 0.3623, 0.2432], ["O", 0.1752, 0.9395, 0.253], ["O", 0.1415, 0.1493, 0.1154], ["Hf", 0.7644, 0.7561, 0.6036], ["Hf", 0.196, 0.3283, 0.4102], ["O", 0.5342, 0.0545, 0.364], ["O", 0.6855, 0.492, 0.8182], ["O", 0.7653, 0.852, 0.0407], ["O", 0.9654, 0.3557, 0.0513], ["O", 0.1313, 0.2465, 0.5614], ["Hf", 0.0635, 0.7777, 0.6101], ["O", 0.1538, 0.8508, 0.4657], ["O", 0.6687, 0.838, 0.4709], ["O", 0.0036, 0.2291, 0.7417], ["O", 0.426, 0.2876, 0.4258], ["O", 0.9426, 0.8411, 0.2563], ["O", 0.3609, 0.5333, 0.1183], ["O", 0.2626, 0.1631, 0.3496], ["O", 0.1219, 0.7986, 0.1113], ["O", 0.0311, 0.3951, 0.4256], ["Hf", 0.5156, 0.8711, 0.3895], ["Hf", 0.1206, 0.7613, 0.3042], ["Hf", 0.4055, 0.604, 0.2631], ["O", 0.5901, 0.4771, 0.1781], ["O", 0.468, 0.1093, 0.8686], ["O", 0.4923, 0.7553, 0.252], ["O", 0.2653, 0.6789, 0.3128], ["O", 0.7318, 0.6846, 0.2168], ["O", 0.6547, 0.6151, 0.6051], ["Al", 0.5659, 0.564, 0.8808], ["Hf", 0.3223, 0.8767, 0.607], ["Hf", 0.1475, 0.7096, 0.9557], ["Hf", 0.1802, 0.0159, 0.4075], ["O", 0.649, 0.8966, 0.2492], ["O", 0.906, 0.6762, 0.672], ["O", 0.6932, 0.236, 0.3209], ["O", 0.6651, 0.3015, 0.0072], ["O", 0.9334, 0.4972, 0.8708], ["O", 0.6785, 0.8491, 0.7205], ["O", 0.4205, 0.8843, 0.7567], ["O", 0.2718, 0.4356, 0.5231], ["O", 0.4972, 0.0174, 0.5981], ["O", 0.8557, 0.2089, 0.9382], ["O", 0.801, 0.0068, 0.3657], ["Hf", 0.2982, 0.2312, 0.1615], ["Al", 0.5059, 0.6524, 0.6273], ["Al", 0.7373, 0.5253, 0.2096], ["Hf", 0.8474, 0.316, 0.3628], ["O", 0.9017, 0.8601, 0.5368], ["O", 0.5926, 0.0921, 0.0912], ["O", 0.7272, 0.0778, 0.6419], ["O", 0.4299, 0.5196, 0.6351], ["O", 0.9427, 0.0274, 0.6986], ["O", 0.2196, 0.1348, 0.8018], ["O", 0.7922, 0.5126, 0.0582], ["Hf", 0.5944, 0.9964, 0.7405], ["Al", 0.4735, 0.0428, 0.0101], ["O", 0.3574, 0.9416, 0.4291], ["O", 0.2614, 0.856, 0.9544], ["Al", 0.9865, 0.5845, 0.7641], ["Hf", 0.1868, 0.9712, 0.0807], ["Hf", 0.6236, 0.7842, 0.1055], ["Hf", 0.8379, 0.1495, 0.769], ["O", 0.5524, 0.6723, 0.9917], ["O", 0.0367, 0.0557, 0.4903], ["O", 0.2468, 0.7071, 0.6311], ["O", 0.4057, 0.2544, 0.6455]]}, "structure_after_r2scan": {"lattice_angstrom": [[11.641, 0.267, 0.016], [0.267, 11.565, 0.084], [0.016, 0.084, 11.104]], "sites_fractional": [["O", 0.1453, 0.9046, 0.6894], ["Hf", 0.1128, 0.0877, 0.6792], ["O", 0.2642, 0.0497, 0.5754], ["Hf", 0.9684, 0.1855, 0.0981], ["Hf", 0.933, 0.8539, 0.0725], ["O", 0.7067, 0.4513, 0.3588], ["O", 0.8285, 0.6738, 0.4353], ["Hf", 0.8101, 0.3929, 0.9266], ["Al", 0.428, 0.387, 0.5563], ["O", 0.7061, 0.0846, 0.865], ["O", 0.3205, 0.2912, 0.9954], ["O", 0.2773, 0.4083, 0.8], ["O", 0.4842, 0.4488, 0.9415], ["O", 0.3065, 0.6333, 0.8896], ["Hf", 0.3415, 0.2287, 0.8159], ["O", 0.5108, 0.8929, 0.9907], ["O", 0.9693, 0.6997, 0.996], ["Hf", 0.6759, 0.0787, 0.2551], ["O", 0.139, 0.54, 0.0151], ["O", 0.0957, 0.6802, 0.7831], ["O", 0.0653, 0.6685, 0.4646], ["Hf", 0.7089, 0.4478, 0.6313], ["O", 0.9428, 0.2239, 0.2669], ["Hf", 0.2447, 0.5366, 0.6749], ["O", 0.3474, 0.0551, 0.0897], ["O", 0.8094, 0.3313, 0.7359], ["Hf", 0.9932, 0.3372, 0.6119], ["Al", 0.7158, 0.1536, 0.0063], ["O", 0.8578, 0.451, 0.5329], ["Hf", 0.5584, 0.3673, 0.3369], ["O", 0.8068, 0.1035, 0.1288], ["Al", 0.5445, 0.3782, 0.0715], ["Hf", 0.4111, 0.1219, 0.4931], ["O", 0.0143, 0.9998, 0.0248], ["O", 0.4724, 0.2944, 0.1835], ["Hf", 0.9692, 0.5292, 0.0865], ["O", 0.879, 0.2238, 0.5225], ["O", 0.5881, 0.3684, 0.5509], ["O", 0.0689, 0.4848, 0.6716], ["O", 0.4556, 0.7621, 0.5258], ["Hf", 0.9567, 0.5589, 0.3994], ["O", 0.5071, 0.6687, 0.7772], ["Hf", 0.4171, 0.7799, 0.891], ["O", 0.0309, 0.6172, 0.2402], ["Hf", 0.8709, 0.0372, 0.5232], ["O", 0.4602, 0.505, 0.3957], ["Hf", 0.7885, 0.8145, 0.3346], ["Hf", 0.3011, 0.4703, 0.976], ["O", 0.8834, 0.4714, 0.2552], ["O", 0.2202, 0.3577, 0.2388], ["O", 0.1721, 0.9405, 0.2479], ["O", 0.1444, 0.1516, 0.1136], ["Hf", 0.7614, 0.7536, 0.6076], ["Hf", 0.2022, 0.3283, 0.4137], ["O", 0.5272, 0.06, 0.3582], ["O", 0.6844, 0.4921, 0.8167], ["O", 0.7681, 0.8512, 0.0403], ["O", 0.9622, 0.3557, 0.055], ["O", 0.1364, 0.2409, 0.5639], ["Hf", 0.0588, 0.779, 0.6102], ["O", 0.1538, 0.8525, 0.4643], ["O", 0.6682, 0.8361, 0.4708], ["O", 0.0068, 0.2239, 0.7482], ["O", 0.4193, 0.29, 0.4259], ["O", 0.9396, 0.8397, 0.2513], ["O", 0.3602, 0.5337, 0.1244], ["O", 0.2672, 0.1608, 0.3516], ["O", 0.1174, 0.8028, 0.1058], ["O", 0.0387, 0.3957, 0.4272], ["Hf", 0.5166, 0.8765, 0.3866], ["Hf", 0.1189, 0.7617, 0.3004], ["Hf", 0.4134, 0.6111, 0.2633], ["O", 0.5863, 0.4798, 0.1812], ["O", 0.4712, 0.1064, 0.8609], ["O", 0.4935, 0.762, 0.2471], ["O", 0.2678, 0.6856, 0.3037], ["O", 0.7265, 0.6843, 0.2205], ["O", 0.6535, 0.6152, 0.5999], ["Al", 0.5641, 0.5641, 0.8818], ["Hf", 0.3136, 0.8642, 0.599], ["Hf", 0.1505, 0.7063, 0.954], ["Hf", 0.1822, 0.0165, 0.4041], ["O", 0.6466, 0.9012, 0.2452], ["O", 0.9047, 0.676, 0.6781], ["O", 0.6941, 0.2362, 0.3294], ["O", 0.67, 0.3065, 0.0132], ["O", 0.9334, 0.5008, 0.8823], ["O", 0.6811, 0.8528, 0.7276], ["O", 0.4057, 0.8793, 0.7486], ["O", 0.2685, 0.4377, 0.528], ["O", 0.5096, 0.0189, 0.5918], ["O", 0.8567, 0.211, 0.9401], ["O", 0.7976, 0.0018, 0.3665], ["Hf", 0.3017, 0.2243, 0.1645], ["Al", 0.5021, 0.6456, 0.6207], ["Al", 0.7319, 0.5276, 0.2142], ["Hf", 0.8423, 0.3204, 0.3692], ["O", 0.8991, 0.8595, 0.5422], ["O", 0.5933, 0.0954, 0.087], ["O", 0.7315, 0.0826, 0.638], ["O", 0.4244, 0.5191, 0.6419], ["O", 0.9441, 0.0279, 0.7028], ["O", 0.2187, 0.1257, 0.8141], ["O", 0.7876, 0.5167, 0.0593], ["Hf", 0.6048, 0.0061, 0.7379], ["Al", 0.4774, 0.0422, 0.008], ["O", 0.3562, 0.942, 0.4236], ["O", 0.2615, 0.85, 0.9538], ["Al", 0.9866, 0.5803, 0.7678], ["Hf", 0.1871, 0.9744, 0.0724], ["Hf", 0.6253, 0.787, 0.1007], ["Hf", 0.8402, 0.1553, 0.7657], ["O", 0.5521, 0.671, 0.9958], ["O", 0.0389, 0.055, 0.4899], ["O", 0.2476, 0.7044, 0.6229], ["O", 0.3999, 0.2504, 0.6453]]}, "run_times": ["r²SCAN and HSE06 on the channel's crystal in our DFT code (8 atoms): 227 s on 16 vCPUs (AMD EPYC).", "melt, quench and vibrations of the glass with PET-MAD, 6 runs (116 atoms): 1,861 to 2,797 s each on 4 vCPUs (AMD EPYC).", "r²SCAN relaxation of the glass in our DFT code, 6 runs (116 atoms): 190 to 754 s each on 16 vCPUs (AMD EPYC, Intel Xeon).", "levels of the glass in our DFT code, once with HSE06 and twice with dielectric-dependent PBE0, 6 runs (116 atoms): 586 to 992 s each on 16 vCPUs (AMD EPYC, Intel Xeon).", "melt and quench of the insulator on the channel with PET-MAD, 10 runs (220 atoms): 720 to 1,123 s each on 16 vCPUs (AMD EPYC, Intel Xeon).", "r²SCAN relaxation of the stack in our DFT code, 10 runs (220 atoms): 225 to 613 s each on 16 vCPUs (Intel Xeon)."]}